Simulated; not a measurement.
{"formula": "Ca2IrInC", "space_group": "P4/mmm", "property": "electric field gradients and quadrupole couplings", "method": {"name": "r²SCAN", "program": "dft", "known_error": "These runs use's own PAW data, which differ from the ground state's."}, "notes": ["The gradients are for atoms at rest. Vzz is the tensor's principal value of largest size. A coupling is the size of eQVzz/h, for the isotope's tabulated quadrupole moment Q (Stone, IAEA, INDC(NDS)-0833, 2021).", "Spin–orbit coupling is left out, which can move the gradients at and beside Ir and In. In our tests it moved some heavy elements' by next to nothing, and Bi's in Bi₂Se₃ by over half."], "caution": "Some of these results are doubtful; see the notes after them.", "structure": {"cell": {"a": 5.136, "c": 3.871}, "sites": [["Ca", "2e", 0, 0.5, 0.5], ["Ir", "1a", 0, 0, 0], ["In", "1c", 0.5, 0.5, 0], ["C", "1b", 0, 0, 0.5]], "relaxed_in": "r²SCAN", "starting_structure": "a calculated one from the Alexandria database"}, "values": {"sites": {"Ca": {"Vzz_1e21_V_per_m2": -4.71, "asymmetry": 0.67, "isotope": "43Ca", "quadrupole_coupling_size_MHz": 4.64, "highest_NQR_line_MHz": 0.947}, "Ir": {"Vzz_1e21_V_per_m2": -70.3, "asymmetry": 0.0, "Vzz_axis": "along c (towards a neighbouring C)", "isotope": "191Ir", "quadrupole_coupling_size_MHz": 1386, "highest_NQR_line_MHz": 693}, "In": {"Vzz_1e21_V_per_m2": -11.1, "asymmetry": 0.0, "isotope": "115In", "quadrupole_coupling_size_MHz": 208, "highest_NQR_line_MHz": 34.6}, "C": {"Vzz_1e21_V_per_m2": -5.01, "asymmetry": 0.0}}}, "ground_state": {"method": "r²SCAN", "program": "dft", "energy_above_hull_meV_per_atom": 47, "magnetic_order": "none"}, "notes_on_the_results": {"notes": ["By Löwdin's projections in the DFT code, Ir's d orbitals hold 7.76 electrons, and dxy + dx²−y² − (dxz + dyz)/2 − dz² is +0.71, with z along the axis of Vzz. These counts move charge from anions to cations, so they compare only between sites with like neighbours, and to about 0.03 electron. A positive imbalance makes Vzz more positive, but uneven p orbitals, which aren't counted, often outweigh it.", "The gradient at Ir is less sure than the known error says.", "At Ca, In and C, a coarser mesh of k-points may change the gradient by up to a quarter, or by 0.04 × 10²¹ V/m² where it is small."]}, "run_times": {"this_property": ["r²SCAN single point with electric field gradients (5 atoms, 3,840 k-points): 60 s on 4 vCPUs (Intel Xeon).", "r²SCAN single point with electric field gradients on a coarser k-mesh as a check (5 atoms, 1,782 k-points): 22 s on 4 vCPUs (Intel Xeon).", "r²SCAN single point (5 atoms, 882 k-points): 12 s on 4 vCPUs (AMD EPYC).", "Together these used 6.3 vCPU-minutes."]}}